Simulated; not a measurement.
{"formula": "Ba3SrTa2O9", "space_group": "P6_3/mmc", "property": "lattice thermal conductivity", "of": {"temperature_K": 300}, "method": {"name": "harmonic phonons by finite displacements in r²SCAN", "program": "Our DFT code for the forces and phonopy 4.13 for the interpolation, with our own scripts for the force constants and sums", "known_error": "In our tests of r²SCAN, 11 of 136 crystals with a measured structure had an imaginary mode, and in 7 crystals whose lowest mode was at 20i to 73i cm⁻¹, VASP's lay within 9 cm⁻¹ of it."}, "notes": ["The values leave out spin–orbit coupling.", "The remaining notes are on the crystal's structure and ground state.", "A real form can lie above another if it is made at high pressure or temperature. DFT can also misrank two forms, as r²SCAN puts rutile above anatase, and hcp Co above bcc.", "In a wide-gap oxide of Ti, V, Nb, Ta, Mo or W, the gap in r²SCAN is typically 0 to 15% below the measured edge of absorption, by our tests."], "caution": "Some of these results are doubtful; see the notes after them.", "values": {"conductivity_W_per_m_K": null}, "structure": {"cell": {"a": 6.025, "c": 15.852}, "sites": [["Ba", "2b", 0, 0, 0.25], ["Ba", "4f", "1/3", "2/3", 0.1237], ["Sr", "2a", 0, 0, 0], ["Ta", "4f", "1/3", "2/3", 0.6564], ["O", "6h", 0.5178, 0.0356, 0.25], ["O", "12k", 0.1731, 0.3462, 0.6021]], "relaxed_in": "r²SCAN", "starting_structure": "a calculated one from the Materials Project"}, "ground_state": {"method": "r²SCAN", "program": "our DFT code", "energy_above_hull_meV_per_atom": 15, "magnetic_order": "none"}, "notes_on_the_results": {"notes": ["No conductivity was calculated, since the Boltzmann equation needs every phonon to be real.", "There are imaginary modes at 4 of the 4 wavevectors that were calculated. The lowest calculated mode is 121i cm⁻¹ at Γ. It has 100% of its kinetic energy on O, and moves the atoms mostly perpendicular to c. O moves furthest. So the crystal would distort at 0 K, unless zero-point motion prevents it. Heat can make such a structure stable, which harmonic phonons can't show.", "The remaining notes are on the crystal's structure and ground state.", "The crystal lies 15 meV per atom above another structure of this formula, a measured one (COD 2020162) in space group P6_3/m."]}, "run_times": {"this_property": ["Our DFT code, r²SCAN single point (30 atoms, 32 k-points): 23 s on 4 vCPUs (AMD EPYC).", "Our DFT code, r²SCAN single point, 49 runs: from 15 s (30 atoms, 32 k-points) to 41 s (60 atoms, 16 k-points) on 16 vCPUs (AMD EPYC), summing to 23 min.", "Our DFT code, r²SCAN DFPT permittivity and Born charges with their ground state (30 atoms, 32 k-points, further k-points of its own for the field's response): 29 s on 16 vCPUs (AMD EPYC).", "phonopy, phonon spectrum and thermal properties from given force constants (30 atoms): 5 s on 4 vCPUs (AMD EPYC).", "phonopy, phonon density of states from given force constants (30 atoms): 3 s on 4 vCPUs (AMD EPYC).", "Together these used 6.4 vCPU-hours."]}}